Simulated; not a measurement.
{"formula": "BaAg6F12", "space_group": "R-3m", "property": "magnetic ground state among collinear orders", "method": {"name": "r²SCAN", "program": "dft", "known_error": "On insulators without a U in our tests, it told rightly whether a magnet has a net moment or is an antiferromagnet in 124 of 135, missed measured ordered moments by 0.4 μB on average, and gave an order to 9 of 22 that really have none. Its competing phases and elements may have used one too. Put on one zero, their energies agreed within 0.13 meV per atom in nine of ten, but about one magnetic run in fifty ended in another state."}, "notes": ["The moments are spins alone, and a site's is that within a sphere whose radius is about 0.4 of its atom's shortest bond.", "A label such as F1 counts that element's sites, in the structure's order."], "caution": "Some of these results are doubtful; see the notes after them.", "values": {"magnetic_order": "antiferromagnetic", "kind_of_order_is_decided_in_this_method": true, "net_moment_μB_per_formula_unit": 0.0, "site_moments_μB": {"Ag": [0.22, -0.22, 0.12, -0.12], "F1": [0.05, -0.05, 0.0], "F2": [0.05, -0.05, 0.02, -0.02]}, "list_of_orders": [{"order": "the ground state's order (spins opposed in all of the Ag–Ag pairs at 3.17 Å, 1/3 at 3.40 Å, 1/3 at 4.04 Å and 2/3 at 4.19 Å)", "energy_meV_per_magnetic_atom": -1.9}, {"order": "spins opposed in all of the Ag–Ag pairs at 3.17 Å, none at 3.40 Å, none at 4.04 Å and all at 4.19 Å", "energy_meV_per_magnetic_atom": -1.9}, {"order": "no moments", "energy_meV_per_magnetic_atom": 0}]}, "structure": {"cell": {"a": 11.187, "c": 7.666}, "sites": [["Ag", "18h", 0.1249, 0.8751, 0.6556], ["Ba", "3a", 0, 0, 0], ["F", "18f", 0.2468, 0, 0], ["F", "18h", 0.0824, 0.9176, 0.3244]], "relaxed_in": "r²SCAN", "starting_structure": "a calculated one from the Alexandria database"}, "ground_state": {"method": "r²SCAN", "program": "dft", "energy_above_hull_meV_per_atom": 16}, "notes_on_the_results": {"notes": ["By their coarse meshes of k-points, the list's energies can be several meV off.", "Spins are opposed in all of the Ag–Ag pairs at 3.17 Å and in 1/3 at 3.40 Å. The spins form (101) layers 1.1 to 2.6 Å apart, two up and two down. The pairs that F bridges at over 140° are Ag–F–Ag at 4.19 Å (158°), 2/3 opposed.", "This is the lowest state found from 11 collinear starts. The list's distances and energies, per Ag, are from rougher runs with fewer k-points, on the structure relaxed from parallel spins. With the full k-points, and relaxed only where that promised a gain, this state lies 2.0 meV per Ag below the state without moments. Relaxing this order promised next to no gain, so its structure is the one to which the parallel start relaxed.", "In r²SCAN, a gap as narrow as this crystal's is often half the real one, or less."]}}